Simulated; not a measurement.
{"formula": "BaNiPdSn2", "space_group": "I-4m2", "property": "Mössbauer parameters", "of": {"nucleus": "119Sn"}, "method": {"name": "r²SCAN", "program": "dft", "known_error": "In our tests its isomer shifts missed 27 measured ones by 0.12 mm/s on average, and its splittings were typically a quarter off, and too large for tin(II)."}, "notes": ["The parameters are for atoms at rest. Velocities are for the γ ray of 23.87 keV. The splitting has the sign of eQVzz, for the excited level's tabulated quadrupole moment Q of −132 mb (Stone, IAEA, INDC(NDS)-0833, 2021).", "The isomer shift is against CaSnO₃ or SnO₂, from the density at the nucleus by a straight line that is fitted to the measured shifts of 27 sites. How well it ranks similar crystals hasn't been tested.", "Spin–orbit coupling is left out, which can move the gradients at and beside Sn. In our tests it moved some heavy elements' by next to nothing, and Bi's in Bi₂Se₃ by over half."], "values": {"sites": {"Sn": {"isomer_shift_mm_per_s": 1.95, "quadrupole_splitting_mm_per_s": -1.1, "Vzz_1e21_V_per_m2": 13.2, "asymmetry": 0.2, "Vzz_axis": "along c"}}}, "structure": {"cell": {"a": 4.685, "c": 11.145}, "sites": [["Ba", "2a", 0, 0, 0], ["Ni", "2c", 0, 0.5, 0.25], ["Pd", "2d", 0, 0.5, 0.75], ["Sn", "4e", 0, 0, 0.3535]], "relaxed_in": "r²SCAN", "starting_structure": "a calculated one from the Alexandria database"}, "ground_state": {"method": "r²SCAN", "program": "dft", "energy_above_hull_meV_per_atom": 70, "magnetic_order": "none"}, "notes_on_the_results": {"notes": ["By Löwdin's projections, Sn's valence shell holds 1.44 s and 2.86 p electrons, of which the p orbital along the axis of Vzz holds 0.86 electrons, and the two across it 1.00 each on average. These counts move charge from anions to cations, so they compare only between sites with like neighbours, and to about 0.03 electron. In our tests an imbalance of under 0.2 electron followed the gradient poorly. In a few test crystals an s electron was worth about +3.6 mm/s of shift, and a p electron −0.4."]}, "run_times": {"this_property": ["r²SCAN single point with electric field gradients (5 atoms, 3,888 k-points): 22 s on 16 vCPUs (AMD EPYC).", "r²SCAN single point with electric field gradients (5 atoms, 1,600 k-points): 30 s on 4 vCPUs (AMD EPYC).", "r²SCAN single point (5 atoms, 864 k-points): 33 s on 4 vCPUs (AMD EPYC).", "Together these used 10 vCPU-minutes."]}}